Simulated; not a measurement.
{"formula": "Ti12GaSn3", "space_group": "Pmmm", "property": "electric field gradients and quadrupole couplings", "method": {"name": "r²SCAN", "program": "dft", "known_error": "In our tests on 74 crystals, none a known magnet or with a U, 83 quadrupole couplings lay typically 10% from the measured ones, but small ones can be far off, and in four salts with nearly degenerate d orbitals Fe's Mössbauer splittings were mostly 1.6 to 3 times too large."}, "notes": ["The gradients are for atoms at rest. Vzz is the tensor's principal value of largest size. A coupling is the size of eQVzz/h, for the isotope's tabulated quadrupole moment Q (Stone, IAEA, INDC(NDS)-0833, 2021). A site's number counts its element's sites in the structure's order.", "Spin–orbit coupling is left out, which can move the gradients at and beside Sn. In our tests it moved some heavy elements' by next to nothing, and Bi's in Bi₂Se₃ by over half.", "The remaining notes are on the crystal's structure and ground state.", "r²SCAN can give a metal moments that are too large, or that the real one lacks, and can choose the wrong order."], "caution": "Some of these results are doubtful; see the notes after them.", "structure": {"cell": {"a": 5.215, "b": 5.204, "c": 10.415}, "sites": [["Ti", "2i", 0.2587, 0, 0], ["Ti", "2j", 0.251, 0, 0.5], ["Ti", "2r", 0, 0.5, 0.1184], ["Ti", "2r", 0, 0.5, 0.3725], ["Ti", "4v", 0.5, 0.252, 0.2428], ["Ga", "1f", 0.5, 0.5, 0], ["Sn", "1h", 0.5, 0.5, 0.5], ["Sn", "2q", 0, 0, 0.2496]], "relaxed_in": "r²SCAN", "starting_structure": "a calculated one from the Alexandria database"}, "values": {"sites": {"Ti1": {"Vzz_1e21_V_per_m2": 0.94, "asymmetry": 0.65, "isotope": "49Ti", "quadrupole_coupling_size_MHz": 5.64, "highest_NQR_line_MHz": 1.16}, "Ti2": {"Vzz_1e21_V_per_m2": 2.02, "asymmetry": 0.04, "isotope": "49Ti", "quadrupole_coupling_size_MHz": 12.1, "highest_NQR_line_MHz": 2.59}, "Ti3": {"Vzz_1e21_V_per_m2": 2.54, "asymmetry": 0.07, "isotope": "49Ti", "quadrupole_coupling_size_MHz": 15.2, "highest_NQR_line_MHz": 3.25}, "Ti4": {"Vzz_1e21_V_per_m2": -0.41, "asymmetry": 0.45, "isotope": "49Ti", "quadrupole_coupling_size_MHz": 2.43, "highest_NQR_line_MHz": 0.509}, "Ti5": {"Vzz_1e21_V_per_m2": -1.06, "asymmetry": 0.98, "isotope": "49Ti", "quadrupole_coupling_size_MHz": 6.36, "highest_NQR_line_MHz": 1.22}, "Ga": {"Vzz_1e21_V_per_m2": -1.03, "asymmetry": 0.31, "Vzz_axis": "along c", "isotope": "69Ga", "quadrupole_coupling_size_MHz": 4.26, "highest_NQR_line_MHz": 2.16}, "Sn1": {"Vzz_1e21_V_per_m2": 2.7, "asymmetry": 0.01}, "Sn2": {"Vzz_1e21_V_per_m2": 0.3, "asymmetry": 0.03}}}, "ground_state": {"method": "r²SCAN", "program": "dft", "energy_above_hull_meV_per_atom": 17, "magnetic_order": "ferrimagnetic", "kind_of_order_is_decided_in_this_method": false}, "notes_on_the_results": {"notes": ["By Löwdin's projections, Ga's p orbital along the axis of Vzz holds 1.02 electrons, and the two across it 1.01 each on average. These counts move charge from anions to cations, so they compare only between sites with like neighbours, and to about 0.03 electron. In our tests an imbalance of under 0.2 electron followed the gradient poorly.", "At Ti1, Ti2, Ti3, Ti4, Ti5, Sn1 and Sn2, a coarser mesh of k-points may change the gradient by up to a quarter, or by 0.04 × 10²¹ V/m² where it is small.", "The gradients are those of the magnetic state, whose order, uneven filling of the orbitals or slight distortion can give a site a gradient or an asymmetry that the structure's symmetry forbids. Where it makes a site's atoms differ, the largest is given. Vzz runs from +0.64 to +0.94 at Ti1, from +1.87 to +2.02 at Ti2 and from −1.06 to +0.93 at Ti5. An NQR line leaves out the hyperfine field of that order, which would split it.", "Where the asymmetry is near 1, Vzz's sign and axis say little.", "The remaining notes are on the crystal's structure and ground state.", "The magnetic order is undecided, since the lowest states are too close to rank with confidence.", "In its magnetic order, a distortion shifts atoms by up to 0.03 Å, which is averaged out in the structure that is given."]}, "run_times": {"this_property": ["r²SCAN single point with electric field gradients, 2 runs (32 atoms, spin-polarised): 1.9 min (108 k-points) and 2.9 min (192 k-points) on 16 vCPUs (AMD EPYC).", "r²SCAN single point (32 atoms, 192 k-points, spin-polarised): 3.8 min on 16 vCPUs (AMD EPYC).", "Together these used 2.3 vCPU-hours."]}}